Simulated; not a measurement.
{"material": "amorphous Ge₀.₉Ca₀.₁O₁.₉ on Si₃Ge", "family": "amorphous insulators on silicon, germanium and other cubic channels", "design": {"channel": "Si3Ge", "host": "Ge", "guest": "Ca", "share": 0.1, "nitrogen": 0}, "what": "one periodic stack of amorphous Ge₀.₉Ca₀.₁O₁.₉ and Si₃Ge(001), with two interfaces", "formula": "Ca4Ge64O100Si64", "method": "A stack is periodic, with two abrupt interfaces on Si₃Ge(001), and has no native oxide, interlayer, hydrogen or fixed charge. The insulator has just enough extra anions to take the electrons of the faces' cut bonds. The channel is an unstrained, ordered cell of eight atoms, and not a random alloy. The insulator was melted and quenched between the faces by the learned potential PET-MAD, with every mass set to 25 u, under restraints that keep the channel whole, its back bonds free of anions, the anions apart and the film unpolarised. Then r²SCAN relaxed it for up to about eight steps at one k-point, with the channel's inner planes held, and lined up the two sides by the potentials at their atoms. The insulator's edges are medians over 6 cells of the glass alone, which PET-MAD quenched and r²SCAN relaxed. They are from PBE0 with 1/ε∞ of exact exchange, in one snapshot of PET-MAD's zero-point and 300 K vibrations. The channel's edges are HSE06's at r²SCAN's lattice, with the valence edge raised as spin–orbit coupling raises r²SCAN's. The code is our DFT code, but for the channel's lattice and spin–orbit shift and the glass's ε∞, which are VASP's.", "check_against_measurements": {"summary": "This method failed its check, against internal photoemission from one group on 12 channels and photoemission from seven groups on silicon. Between channels, a change in the insulator's conduction edge over the channel's valence edge was 0.68 eV off (root mean square), where 0.5 was allowed and predicting no change gives 0.70. A change of insulator was 0.69 eV off for electrons, against 0.64, and 0.87 for holes, against 0.92. Without silica, both were about twice as far off as predicting no change. Against internal photoemission, the conduction edges of insulators other than silica lay 0.5 eV too low on silicon, on average, and 0.5 eV too high on germanium. Barriers for holes were 0.7 eV too high on average, and Al₂O₃'s and HfO₂'s on silicon 0.9 to 2.3 eV too high. Nine of the alloy channels weren't compared, SiGe among them. The channel's gap, which the barrier for electrons subtracts, is unchecked, as are the density, the permittivity and the bonds.", "properties": {}}, "caveats": ["The potential feels no long-range field, and it sets where the ions near the interface end up, and so the interface's dipole. Melting eight pairs again in r²SCAN moved their mean barriers by up to 0.7 eV, and the standard errors leave that out.", "A stack has a gap if r²SCAN gives it over 0.3 eV at its one k-point. The others are averaged in, and the mean is unsound if they are the majority.", "By our own rule, a cell is partly crystallised if its cations' strongest Bragg peak is over half a perfect crystal's. Glassy ones have 0.15 to 0.4 of it, and some lie between.", "The hybrid's gaps of these glasses can miss those of real films by about 2 eV either way. Silica's is 9.9 eV against a measured 8.9 (Afanas'ev and Stesmans, 2000)."], "this_stack": {"electron_barrier_ev": null, "hole_barrier_ev": null, "r2scan_gap_at_one_k_point_ev": 0.209}, "mean_of_all_stacks": {"electron_barrier_ev": null, "hole_barrier_ev": null, "percent_with_a_gap": 30.0}, "partly_crystallised": false, "strongest_bragg_peak_of_the_cations": 0.182, "mean_atom_of_the_channel_faces": {"bonds_to_insulator_anions": 2.188, "bonds_to_insulator_cations": 0.0, "bonds_along_the_face": 0.0, "share_with_under_four_bonds": 0.0}, "largest_force_left_ev_angstrom": 0.059, "quench_ps": 15.0, "structure_from_learned_potential": {"lattice_angstrom": [[10.99, 0.0, 0.0], [0.0, 10.99, 0.0], [0.0, 0.0, 32.487]], "sites_fractional": [["Si", 0.9699, 0.9796, 0.4196], ["Si", 0.2849, 0.2749, 0.4286], ["Si", 0.0116, 0.5325, 0.4231], ["Si", 0.237, 0.7075, 0.4482], ["Si", 0.5134, 0.026, 0.423], ["Si", 0.7281, 0.2226, 0.4265], ["Si", 0.4837, 0.4896, 0.4173], ["Si", 0.763, 0.7714, 0.4178], ["Ge", 0.1214, 0.3721, 0.3874], ["Si", 0.3755, 0.1328, 0.3816], ["Ge", 0.1317, 0.8698, 0.3848], ["Si", 0.3652, 0.642, 0.3841], ["Ge", 0.6287, 0.3707, 0.3817], ["Si", 0.8717, 0.1292, 0.38], ["Ge", 0.6142, 0.878, 0.38], ["Si", 0.8761, 0.6311, 0.3784], ["Si", 0.001, 0.2524, 0.34], ["Ge", 0.2501, 0.0015, 0.3401], ["Si", 0.0045, 0.7541, 0.338], ["Ge", 0.2479, 0.502, 0.3411], ["Si", 0.5007, 0.2506, 0.338], ["Ge", 0.748, 0.0016, 0.3376], ["Si", 0.4937, 0.7495, 0.3387], ["Ge", 0.7522, 0.4996, 0.3385], ["Si", 0.1236, 0.1264, 0.296], ["Si", 0.3764, 0.3736, 0.296], ["Si", 0.1236, 0.6264, 0.296], ["Si", 0.3764, 0.8736, 0.296], ["Si", 0.6236, 0.1264, 0.296], ["Si", 0.8764, 0.3736, 0.296], ["Si", 0.6236, 0.6264, 0.296], ["Si", 0.8764, 0.8736, 0.296], ["Si", 0.9986, 0.0014, 0.2546], ["Si", 0.2514, 0.2486, 0.2546], ["Si", 0.9986, 0.5014, 0.2546], ["Si", 0.2514, 0.7486, 0.2546], ["Si", 0.4986, 0.0014, 0.2546], ["Si", 0.7514, 0.2486, 0.2546], ["Si", 0.4986, 0.5014, 0.2546], ["Si", 0.7514, 0.7486, 0.2546], ["Ge", 0.1236, 0.3736, 0.2124], ["Si", 0.3764, 0.1264, 0.2124], ["Ge", 0.1236, 0.8736, 0.2124], ["Si", 0.3764, 0.6264, 0.2124], ["Ge", 0.6236, 0.3736, 0.2124], ["Si", 0.8764, 0.1264, 0.2124], ["Ge", 0.6236, 0.8736, 0.2124], ["Si", 0.8764, 0.6264, 0.2124], ["Si", 0.9986, 0.2486, 0.1691], ["Ge", 0.2514, 0.0014, 0.1691], ["Si", 0.9986, 0.7486, 0.1691], ["Ge", 0.2514, 0.5014, 0.1691], ["Si", 0.4986, 0.2486, 0.1691], ["Ge", 0.7514, 0.0014, 0.1691], ["Si", 0.4986, 0.7486, 0.1691], ["Ge", 0.7514, 0.5014, 0.1691], ["Si", 0.1236, 0.1264, 0.1269], ["Si", 0.3764, 0.3736, 0.1269], ["Si", 0.1236, 0.6264, 0.1269], ["Si", 0.3764, 0.8736, 0.1269], ["Si", 0.6236, 0.1264, 0.1269], ["Si", 0.8764, 0.3736, 0.1269], ["Si", 0.6236, 0.6264, 0.1269], ["Si", 0.8764, 0.8736, 0.1269], ["Si", 0.0039, 0.9997, 0.085], ["Si", 0.2597, 0.2404, 0.0868], ["Si", 0.0048, 0.499, 0.0851], ["Si", 0.2538, 0.7465, 0.0838], ["Si", 0.5036, 0.0001, 0.0848], ["Si", 0.7515, 0.2477, 0.086], ["Si", 0.5023, 0.5027, 0.0841], ["Si", 0.7502, 0.7485, 0.0846], ["Ge", 0.13, 0.3586, 0.0465], ["Si", 0.3964, 0.1385, 0.042], ["Ge", 0.1298, 0.8748, 0.0409], ["Si", 0.3805, 0.626, 0.04], ["Ge", 0.6244, 0.3679, 0.0428], ["Si", 0.878, 0.1255, 0.0449], ["Ge", 0.6122, 0.8604, 0.0408], ["Si", 0.8833, 0.6282, 0.0435], ["Si", 0.992, 0.2559, 0.0028], ["Ge", 0.2797, 0.9953, 0.9994], ["Si", 0.9824, 0.7701, 0.0008], ["Ge", 0.2706, 0.4642, 0.0011], ["Si", 0.5062, 0.2648, 0.9872], ["Ge", 0.7693, 0.9806, 0.0022], ["Si", 0.4463, 0.746, 0.9827], ["Ge", 0.7834, 0.4738, 0.0015], ["O", 0.5643, 0.2286, 0.6284], ["Ge", 0.4596, 0.5823, 0.5026], ["Ge", 0.1991, 0.8672, 0.5278], ["Ge", 0.2372, 0.7044, 0.6091], ["O", 0.6259, 0.0566, 0.6962], ["O", 0.4555, 0.155, 0.9551], ["O", 0.372, 0.6841, 0.9454], ["O", 0.6459, 0.7464, 0.8313], ["Ge", 0.5007, 0.5741, 0.7326], ["Ge", 0.6998, 0.7663, 0.5126], ["O", 0.9362, 0.4943, 0.4648], ["O", 0.5446, 0.5238, 0.4611], ["O", 0.4974, 0.6685, 0.7753], ["O", 0.8455, 0.0889, 0.5364], ["O", 0.2048, 0.4749, 0.9529], ["Ge", 0.0658, 0.0907, 0.7252], ["O", 0.0511, 0.1299, 0.6054], ["O", 0.8806, 0.4418, 0.7108], ["O", 0.1927, 0.6101, 0.7938], ["O", 0.7989, 0.1699, 0.6273], ["O", 0.2289, 0.289, 0.564], ["O", 0.3911, 0.0453, 0.8767], ["O", 0.1641, 0.7617, 0.566], ["O", 0.0994, 0.2819, 0.8532], ["O", 0.628, 0.9156, 0.5176], ["O", 0.4049, 0.4464, 0.5284], ["Ge", 0.2365, 0.6318, 0.8439], ["O", 0.1656, 0.7076, 0.8846], ["O", 0.5511, 0.6243, 0.8882], ["Ca", 0.3191, 0.8448, 0.9062], ["O", 0.9865, 0.871, 0.8954], ["O", 0.4743, 0.4937, 0.8341], ["Ge", 0.7247, 0.1856, 0.9274], ["O", 0.6741, 0.8593, 0.7491], ["Ge", 0.1053, 0.7208, 0.7676], ["O", 0.2707, 0.8098, 0.6484], ["Ge", 0.2498, 0.3296, 0.8505], ["O", 0.8603, 0.2398, 0.9094], ["O", 0.6054, 0.5606, 0.5994], ["O", 0.0421, 0.7053, 0.9606], ["O", 0.2475, 0.4842, 0.8654], ["O", 0.9907, 0.9687, 0.7488], ["O", 0.7735, 0.7181, 0.9042], ["O", 0.7719, 0.2665, 0.4719], ["O", 0.0127, 0.3817, 0.612], ["O", 0.7617, 0.0428, 0.9504], ["Ge", 0.0062, 0.54, 0.6027], ["Ge", 0.7943, 0.5574, 0.9021], ["O", 0.9757, 0.6431, 0.751], ["O", 0.6416, 0.274, 0.9631], ["O", 0.6532, 0.8224, 0.6674], ["Ge", 0.7508, 0.3728, 0.8201], ["O", 0.2038, 0.0546, 0.6997], ["O", 0.2392, 0.034, 0.9427], ["O", 0.3713, 0.6358, 0.5939], ["O", 0.195, 0.7861, 0.7298], ["Ca", 0.0383, 0.3812, 0.9234], ["O", 0.3769, 0.3901, 0.4265], ["Ge", 0.9353, 0.9736, 0.5129], ["O", 0.161, 0.4408, 0.4951], ["O", 0.0921, 0.2001, 0.7629], ["O", 0.6582, 0.3, 0.7114], ["O", 0.956, 0.5728, 0.8958], ["Ge", 0.5506, 0.0196, 0.8692], ["Ge", 0.0099, 0.4565, 0.5105], ["O", 0.1164, 0.6294, 0.4366], ["Ge", 0.5871, 0.9048, 0.7074], ["Ge", 0.9309, 0.0924, 0.6385], ["Ge", 0.2957, 0.1484, 0.6693], ["Ge", 0.9228, 0.4942, 0.7602], ["Ca", 0.9785, 0.065, 0.9101], ["O", 0.8674, 0.8741, 0.4243], ["O", 0.7404, 0.4469, 0.8682], ["O", 0.9653, 0.1433, 0.6879], ["Ca", 0.3971, 0.4976, 0.9184], ["O", 0.0128, 0.0802, 0.8309], ["O", 0.3052, 0.2789, 0.8991], ["O", 0.0192, 0.4076, 0.7905], ["O", 0.0813, 0.9718, 0.5355], ["O", 0.0555, 0.2006, 0.9627], ["O", 0.7254, 0.7907, 0.5869], ["Ge", 0.4798, 0.9682, 0.5172], ["O", 0.4533, 0.4277, 0.7476], ["O", 0.7631, 0.625, 0.5329], ["O", 0.5904, 0.7423, 0.9668], ["O", 0.9793, 0.0403, 0.465], ["O", 0.2863, 0.2409, 0.4782], ["O", 0.7144, 0.3045, 0.5571], ["Ge", 0.9753, 0.9501, 0.8027], ["Ge", 0.5644, 0.198, 0.687], ["Ge", 0.5145, 0.6518, 0.8309], ["O", 0.6287, 0.1469, 0.8852], ["O", 0.3913, 0.8863, 0.9809], ["O", 0.1277, 0.6033, 0.6296], ["Ge", 0.7399, 0.631, 0.5857], ["O", 0.4164, 0.3829, 0.979], ["O", 0.0137, 0.563, 0.5494], ["Ge", 0.7307, 0.4339, 0.6939], ["O", 0.6397, 0.5598, 0.7059], ["O", 0.3707, 0.7208, 0.8463], ["O", 0.8749, 0.943, 0.6355], ["O", 0.8672, 0.6021, 0.6177], ["Ge", 0.4979, 0.0944, 0.5995], ["O", 0.397, 0.6351, 0.6969], ["O", 0.2188, 0.273, 0.6492], ["O", 0.701, 0.7275, 0.4594], ["O", 0.7787, 0.4936, 0.7856], ["O", 0.3693, 0.0667, 0.6293], ["O", 0.4826, 0.1101, 0.5468], ["O", 0.5782, 0.9885, 0.8178], ["O", 0.6233, 0.1204, 0.4351], ["O", 0.8277, 0.9113, 0.8173], ["Ge", 0.3433, 0.1356, 0.919], ["O", 0.6183, 0.9989, 0.6066], ["Ge", 0.2764, 0.3545, 0.5174], ["O", 0.5493, 0.8857, 0.8997], ["Ge", 0.126, 0.2722, 0.605], ["O", 0.6118, 0.302, 0.8068], ["Ge", 0.8213, 0.2386, 0.5219], ["O", 0.3245, 0.638, 0.4803], ["O", 0.8565, 0.8391, 0.5131], ["O", 0.4127, 0.2088, 0.7004], ["Ge", 0.682, 0.8744, 0.8017], ["Ge", 0.7151, 0.2886, 0.61], ["O", 0.4296, 0.8904, 0.7126], ["O", 0.8874, 0.8751, 0.9871], ["O", 0.8483, 0.2485, 0.8155], ["O", 0.9114, 0.3753, 0.9868], ["Ge", 0.6194, 0.7473, 0.9135], ["Ge", 0.0082, 0.2441, 0.8074], ["O", 0.9584, 0.3158, 0.5284], ["Ge", 0.4752, 0.3771, 0.7977], ["O", 0.0725, 0.822, 0.8083], ["Ge", 0.0171, 0.7247, 0.907], ["O", 0.7414, 0.5129, 0.9501], ["O", 0.3464, 0.2876, 0.8108], ["O", 0.3489, 0.9087, 0.5405], ["O", 0.5372, 0.7024, 0.5236], ["Ge", 0.4575, 0.5138, 0.6166], ["O", 0.1911, 0.8259, 0.4752], ["O", 0.442, 0.9895, 0.4651], ["Ge", 0.7236, 0.896, 0.6258], ["Ge", 0.3228, 0.7783, 0.6978], ["O", 0.7391, 0.4128, 0.6407]]}, "structure_after_r2scan": {"lattice_angstrom": [[10.99, 0.0, 0.0], [0.0, 10.99, 0.0], [0.0, 0.0, 32.487]], "sites_fractional": [["Si", 0.9627, 0.9743, 0.4208], ["Si", 0.2812, 0.2696, 0.4268], ["Si", 0.0113, 0.5262, 0.4211], ["Si", 0.2425, 0.6908, 0.4471], ["Si", 0.5129, 0.0206, 0.422], ["Si", 0.7255, 0.216, 0.4254], ["Si", 0.4823, 0.4808, 0.4182], ["Si", 0.7598, 0.7651, 0.418], ["Ge", 0.1197, 0.3671, 0.3868], ["Si", 0.3755, 0.129, 0.3818], ["Ge", 0.1208, 0.8774, 0.3816], ["Si", 0.3669, 0.6369, 0.3842], ["Ge", 0.6295, 0.3676, 0.3813], ["Si", 0.8708, 0.1255, 0.3795], ["Ge", 0.6136, 0.8732, 0.3805], ["Si", 0.8735, 0.6273, 0.3787], ["Si", 0.9996, 0.2494, 0.3395], ["Ge", 0.2518, 0.0013, 0.3393], ["Si", 0.0008, 0.7495, 0.338], ["Ge", 0.2472, 0.4995, 0.3411], ["Si", 0.4994, 0.2485, 0.338], ["Ge", 0.746, 0.998, 0.3376], ["Si", 0.4928, 0.7479, 0.3386], ["Ge", 0.7512, 0.4983, 0.3378], ["Si", 0.1236, 0.1264, 0.296], ["Si", 0.3764, 0.3736, 0.296], ["Si", 0.1236, 0.6264, 0.296], ["Si", 0.3764, 0.8736, 0.296], ["Si", 0.6236, 0.1264, 0.296], ["Si", 0.8764, 0.3736, 0.296], ["Si", 0.6236, 0.6264, 0.296], ["Si", 0.8764, 0.8736, 0.296], ["Si", 0.9986, 0.0014, 0.2546], ["Si", 0.2514, 0.2486, 0.2546], ["Si", 0.9986, 0.5014, 0.2546], ["Si", 0.2514, 0.7486, 0.2546], ["Si", 0.4986, 0.0014, 0.2546], ["Si", 0.7514, 0.2486, 0.2546], ["Si", 0.4986, 0.5014, 0.2546], ["Si", 0.7514, 0.7486, 0.2546], ["Ge", 0.1236, 0.3736, 0.2124], ["Si", 0.3764, 0.1264, 0.2124], ["Ge", 0.1236, 0.8736, 0.2124], ["Si", 0.3764, 0.6264, 0.2124], ["Ge", 0.6236, 0.3736, 0.2124], ["Si", 0.8764, 0.1264, 0.2124], ["Ge", 0.6236, 0.8736, 0.2124], ["Si", 0.8764, 0.6264, 0.2124], ["Si", 0.9986, 0.2486, 0.1691], ["Ge", 0.2514, 0.0014, 0.1691], ["Si", 0.9986, 0.7486, 0.1691], ["Ge", 0.2514, 0.5014, 0.1691], ["Si", 0.4986, 0.2486, 0.1691], ["Ge", 0.7514, 0.0014, 0.1691], ["Si", 0.4986, 0.7486, 0.1691], ["Ge", 0.7514, 0.5014, 0.1691], ["Si", 0.1236, 0.1264, 0.1269], ["Si", 0.3764, 0.3736, 0.1269], ["Si", 0.1236, 0.6264, 0.1269], ["Si", 0.3764, 0.8736, 0.1269], ["Si", 0.6236, 0.1264, 0.1269], ["Si", 0.8764, 0.3736, 0.1269], ["Si", 0.6236, 0.6264, 0.1269], ["Si", 0.8764, 0.8736, 0.1269], ["Si", 0.0015, 0.0004, 0.0855], ["Si", 0.2588, 0.2403, 0.0869], ["Si", 0.0026, 0.5006, 0.0853], ["Si", 0.2536, 0.7452, 0.0843], ["Si", 0.505, 0.9981, 0.085], ["Si", 0.7482, 0.2499, 0.0864], ["Si", 0.5019, 0.5017, 0.0843], ["Si", 0.7491, 0.7491, 0.0852], ["Ge", 0.1235, 0.3567, 0.0478], ["Si", 0.3918, 0.1321, 0.0419], ["Ge", 0.125, 0.871, 0.0423], ["Si", 0.3735, 0.619, 0.0403], ["Ge", 0.6186, 0.3651, 0.042], ["Si", 0.8689, 0.1216, 0.0458], ["Ge", 0.6025, 0.8494, 0.0416], ["Si", 0.8776, 0.6271, 0.0431], ["Si", 0.9844, 0.2529, 0.0058], ["Ge", 0.2759, 0.9852, 0.0018], ["Si", 0.9785, 0.7696, 0.0017], ["Ge", 0.26, 0.4605, 0.0016], ["Si", 0.4933, 0.2574, 0.9893], ["Ge", 0.7581, 0.9719, 0.006], ["Si", 0.4429, 0.7371, 0.9847], ["Ge", 0.7784, 0.4704, 0.0024], ["O", 0.5518, 0.2053, 0.6265], ["Ge", 0.4553, 0.5642, 0.5035], ["Ge", 0.2, 0.8484, 0.5254], ["Ge", 0.2327, 0.6783, 0.6063], ["O", 0.6108, 0.0365, 0.6947], ["O", 0.4406, 0.1528, 0.9542], ["O", 0.3694, 0.6747, 0.9461], ["O", 0.6307, 0.7358, 0.83], ["Ge", 0.4841, 0.5507, 0.7322], ["Ge", 0.6928, 0.7494, 0.5126], ["O", 0.9339, 0.4847, 0.462], ["O", 0.5435, 0.5082, 0.4626], ["O", 0.4895, 0.6472, 0.774], ["O", 0.8405, 0.0732, 0.5347], ["O", 0.1934, 0.4675, 0.953], ["Ge", 0.0398, 0.076, 0.7195], ["O", 0.0351, 0.1095, 0.5997], ["O", 0.8624, 0.4233, 0.7111], ["O", 0.1773, 0.5984, 0.7935], ["O", 0.774, 0.1333, 0.6179], ["O", 0.2192, 0.27, 0.562], ["O", 0.3751, 0.0346, 0.8787], ["O", 0.1734, 0.7308, 0.5603], ["O", 0.085, 0.2694, 0.8486], ["O", 0.6239, 0.8995, 0.5184], ["O", 0.3978, 0.4289, 0.5296], ["Ge", 0.224, 0.6189, 0.8436], ["O", 0.1554, 0.6973, 0.8839], ["O", 0.5381, 0.6117, 0.8872], ["Ca", 0.3073, 0.8325, 0.9091], ["O", 0.9753, 0.8608, 0.8945], ["O", 0.4623, 0.4792, 0.834], ["Ge", 0.7096, 0.1705, 0.9297], ["O", 0.6535, 0.8473, 0.7498], ["Ge", 0.0908, 0.7059, 0.7659], ["O", 0.2539, 0.7836, 0.6462], ["Ge", 0.2346, 0.3149, 0.8502], ["O", 0.8513, 0.2136, 0.9136], ["O", 0.6004, 0.5092, 0.5946], ["O", 0.0407, 0.7081, 0.9611], ["O", 0.2348, 0.4705, 0.8645], ["O", 0.9704, 0.9513, 0.7432], ["O", 0.7603, 0.7052, 0.9025], ["O", 0.7711, 0.2604, 0.4706], ["O", 0.9961, 0.3599, 0.6078], ["O", 0.7374, 0.026, 0.9533], ["Ge", 0.9934, 0.5183, 0.5994], ["Ge", 0.787, 0.5461, 0.9029], ["O", 0.9633, 0.6276, 0.7478], ["O", 0.6291, 0.2625, 0.9645], ["O", 0.6588, 0.7998, 0.6696], ["Ge", 0.7409, 0.3604, 0.8206], ["O", 0.1809, 0.0385, 0.6957], ["O", 0.2255, 0.0198, 0.9457], ["O", 0.3738, 0.6147, 0.5958], ["O", 0.184, 0.7698, 0.7285], ["Ca", 0.0316, 0.3617, 0.9243], ["O", 0.3726, 0.3856, 0.4276], ["Ge", 0.9311, 0.9549, 0.5131], ["O", 0.1575, 0.4312, 0.4946], ["O", 0.0565, 0.198, 0.7527], ["O", 0.6402, 0.2763, 0.7107], ["O", 0.9483, 0.5631, 0.898], ["Ge", 0.5342, 0.0089, 0.871], ["Ge", 0.0042, 0.4412, 0.5075], ["O", 0.1155, 0.6238, 0.4352], ["Ge", 0.5762, 0.8837, 0.7055], ["Ge", 0.9115, 0.0665, 0.6306], ["Ge", 0.2752, 0.1313, 0.6662], ["Ge", 0.9073, 0.4815, 0.7594], ["Ca", 0.9545, 0.0328, 0.9302], ["O", 0.8633, 0.8677, 0.4273], ["O", 0.7384, 0.4323, 0.869], ["O", 0.9392, 0.117, 0.6803], ["Ca", 0.382, 0.4876, 0.9197], ["O", 0.0097, 0.0694, 0.8212], ["O", 0.2751, 0.2644, 0.9003], ["O", 0.0059, 0.3965, 0.7887], ["O", 0.0768, 0.9438, 0.5357], ["O", 0.0505, 0.1929, 0.9666], ["O", 0.6944, 0.7563, 0.5863], ["Ge", 0.4774, 0.9554, 0.5159], ["O", 0.4375, 0.4052, 0.7482], ["O", 0.7539, 0.6037, 0.5302], ["O", 0.5858, 0.7298, 0.9666], ["O", 0.9803, 0.028, 0.4668], ["O", 0.2803, 0.2288, 0.4761], ["O", 0.7147, 0.2947, 0.5548], ["Ge", 0.9579, 0.9389, 0.7977], ["Ge", 0.5475, 0.1761, 0.6852], ["Ge", 0.5023, 0.6374, 0.8307], ["O", 0.6168, 0.1338, 0.8862], ["O", 0.3836, 0.8766, 0.9809], ["O", 0.1211, 0.5758, 0.6245], ["Ge", 0.7258, 0.5995, 0.5826], ["O", 0.4037, 0.3768, 0.9803], ["O", 0.9988, 0.5467, 0.5467], ["Ge", 0.7148, 0.4092, 0.6936], ["O", 0.617, 0.5322, 0.7019], ["O", 0.3582, 0.7072, 0.8445], ["O", 0.8585, 0.916, 0.6255], ["O", 0.8537, 0.5776, 0.6151], ["Ge", 0.482, 0.0713, 0.5986], ["O", 0.3784, 0.6102, 0.6967], ["O", 0.1969, 0.256, 0.6467], ["O", 0.6938, 0.719, 0.4589], ["O", 0.7645, 0.4817, 0.7855], ["O", 0.3441, 0.0552, 0.6242], ["O", 0.4861, 0.0955, 0.5461], ["O", 0.5607, 0.9789, 0.8191], ["O", 0.6227, 0.1135, 0.4356], ["O", 0.8114, 0.9062, 0.8148], ["Ge", 0.3239, 0.1247, 0.921], ["O", 0.5752, 0.9532, 0.6119], ["Ge", 0.2689, 0.3388, 0.5161], ["O", 0.5348, 0.8718, 0.8995], ["Ge", 0.1105, 0.2514, 0.6012], ["O", 0.6021, 0.2888, 0.8076], ["Ge", 0.8196, 0.2234, 0.52], ["O", 0.3196, 0.6173, 0.4812], ["O", 0.8504, 0.8215, 0.5158], ["O", 0.3949, 0.1869, 0.6969], ["Ge", 0.6639, 0.8667, 0.8021], ["Ge", 0.7029, 0.2676, 0.6072], ["O", 0.4182, 0.867, 0.7072], ["O", 0.8896, 0.8812, 0.9866], ["O", 0.8368, 0.2366, 0.8142], ["O", 0.9056, 0.3709, 0.9875], ["Ge", 0.6063, 0.7336, 0.9133], ["Ge", 0.995, 0.2302, 0.803], ["O", 0.9595, 0.297, 0.5246], ["Ge", 0.4639, 0.3602, 0.7989], ["O", 0.0513, 0.8093, 0.8046], ["Ge", 0.0082, 0.7159, 0.9077], ["O", 0.7312, 0.5009, 0.9503], ["O", 0.3381, 0.2691, 0.813], ["O", 0.3445, 0.9017, 0.5396], ["O", 0.53, 0.6866, 0.5241], ["Ge", 0.4475, 0.4792, 0.6129], ["O", 0.2012, 0.8149, 0.472], ["O", 0.4418, 0.9794, 0.464], ["Ge", 0.7051, 0.8676, 0.6234], ["Ge", 0.3087, 0.7547, 0.6957], ["O", 0.7402, 0.3788, 0.6415]]}, "definitions": "The barrier for holes is the channel's valence edge less the insulator's, and that for electrons is the insulator's conduction edge less the channel's. By our own rule, the glass's valence edge passes over one filled level for every 20 anions, which in oxides usually puts it 0.2 to 0.7 eV under the highest, and with nitrogen can put it further. Its conduction edge passes over up to as many empty levels that are spread over fewer than ten atoms.", "notes_on_the_results": {"why_null": "Most of this design's stacks have no gap, so charge can cross their interfaces and pin the line-up. The mean barriers are left null, as are those of each stack with no gap."}, "run_times": ["r²SCAN and HSE06 on the channel's crystal in our DFT code (8 atoms): 120 s on 16 vCPUs (Intel Xeon).", "melt, quench and vibrations of the glass with PET-MAD, 6 runs (116 atoms): 1,270 to 2,792 s each on 4 vCPUs (AMD EPYC, Intel Xeon).", "r²SCAN relaxation of the glass in our DFT code, 6 runs (116 atoms): 188 to 1,297 s each on 16 vCPUs (AMD EPYC, Intel Xeon).", "levels of the glass in our DFT code, once with HSE06 and twice with dielectric-dependent PBE0, 6 runs (116 atoms): 676 to 1,976 s each on 16 vCPUs (AMD EPYC, Intel Xeon).", "melt and quench of the insulator on the channel with PET-MAD, 10 runs (232 atoms): 1,147 to 1,964 s each on 16 vCPUs (AMD EPYC).", "r²SCAN relaxation of the stack in our DFT code, 10 runs (232 atoms): 251 to 409 s each on 16 vCPUs (AMD EPYC, Intel Xeon)."]}